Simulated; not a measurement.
{"formula": "Ta4NiGa", "space_group": "P4/mcc", "property": "electric field gradients and quadrupole couplings", "method": {"name": "r²SCAN", "program": "our DFT code", "known_error": "In our tests on 74 crystals, 83 quadrupole couplings of various elements lay typically 10% from the measured ones, and within 25% four times in five, though small ones can be far off."}, "notes": ["The gradients are for atoms at rest. Vzz is the tensor's principal value of largest size. A coupling is the size of eQVzz/h, for the isotope's tabulated quadrupole moment Q (Stone, IAEA, INDC(NDS)-0833, 2021).", "Spin–orbit coupling is left out, which can move the gradients at and beside Ta. In our tests it moved some heavy elements' by next to nothing, and Bi's in Bi₂Se₃ by over half.", "The gradient at Ni is less sure than the known error says. In our repeats of gradients over 0.3 × 10²¹ V/m² that passed our other checks, our DFT code's and VASP's sizes differed by over a quarter at 17 of 48 sites of Ni and 12 of 44 of Ir, against 4% of all others."], "caution": "Some of these results are doubtful; see the notes after them.", "values": {"sites": {"Ta": {"Vzz_1e21_V_per_m2": 8.84, "asymmetry": 0.09, "isotope": "181Ta", "quadrupole_coupling_size_MHz": 678, "highest_NQR_line_MHz": 145}, "Ni": {"Vzz_1e21_V_per_m2": 7.66, "asymmetry": 0.0, "isotope": "61Ni", "quadrupole_coupling_size_MHz": 30.0, "highest_NQR_line_MHz": 15.0}, "Ga": {"Vzz_1e21_V_per_m2": 5.0, "asymmetry": 0.0, "Vzz_axis": "along c (towards a neighbouring Ga)", "isotope": "69Ga", "quadrupole_coupling_size_MHz": 20.7, "highest_NQR_line_MHz": 10.3}}}, "structure": {"cell": {"a": 6.265, "c": 4.939}, "sites": [["Ta", "8m", 0.1467, 0.3337, 0], ["Ni", "2a", 0, 0, 0.25], ["Ga", "2c", 0.5, 0.5, 0.25]], "relaxed_in": "r²SCAN", "starting_structure": "a calculated one from the Alexandria database"}, "ground_state": {"method": "r²SCAN", "program": "our DFT code", "energy_above_hull_meV_per_atom": 0, "magnetic_order": "none"}, "notes_on_the_results": {"notes": ["By Löwdin's projections, Ga's p orbital along the axis of Vzz holds 0.78 electrons, and the two across it 0.99 each on average. These counts move charge from anions to cations, so they compare only between sites with like neighbours, and to about 0.03 electron. In our tests such counts followed large changes of a gradient, but not always those of about 10%.", "At Ta and Ni, a coarser mesh of k-points may change the gradient by up to a quarter, or by 0.04 × 10²¹ V/m² where it is small."]}, "run_times": {"this_property": ["Our DFT code, r²SCAN single point with electric field gradients (12 atoms, 882 k-points): 12 s on 16 vCPUs (AMD EPYC).", "Our DFT code, r²SCAN single point with electric field gradients (12 atoms, 448 k-points): 27 s on 4 vCPUs (AMD EPYC).", "Our DFT code, r²SCAN single point (12 atoms, 448 k-points): 30 s on 4 vCPUs (AMD EPYC).", "Together these used 7.0 vCPU-minutes."]}}